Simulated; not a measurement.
{"formula": "HfS2", "space_group": "P-3m1", "property": "point defect", "of": {"defect": "Sc on Hf's site"}, "method": {"name": "r²SCAN+rVV10 supercell at one k-point, searched from several starting structures in PBEsol, corrected for its size, and set against HSE06's band edges", "program": "VASP 6.6.1, with our DFT code for the band edges and the permittivity, and pydefect 0.10.1 for the correction", "known_error": "Twenty-four acceptors' levels were 0.26 eV from measured ones on average, and mostly too deep; formation energies were 0.5 eV off for Schottky and Frenkel pairs, nearly all in halides, and a like calculation of neutral oxygen vacancies was 0.8 eV off."}, "notes": ["Charges from +1 to −1 were calculated, in a supercell of 54 atoms whose images lie 10.9 Å apart. There, at one mean-value k-point, away from Γ, VASP relaxed seven defect structures with PBEsol, and then, with r²SCAN+rVV10, the best at each charge that the defect held. A relaxation stops, often at its first step in the second functional, once it is predicted to gain under 4 meV more in the first or 8 meV in the second, and that gain is counted. One that runs out of steps may have up to 50 meV left. The size correction (after Kumagai and Oba) uses a static permittivity of 5 to 36 by axis.", "Where Sc has a partly filled d or f shell, its levels are less sure, since r²SCAN misplaces such a shell.", "Only the nearest neighbours are listed, so longer bonds may be left out.", "The remaining notes are on the crystal's structure and ground state.", "A crystal with this formula and space group has been made, but this one began from another, predicted structure, and needn't have the same arrangement of atoms.", "The gap in r²SCAN+rVV10 is typically 20 to 30% too narrow, by our tests."], "caution": "The crystal's structure or ground state is in some doubt; see the notes after the results.", "values": {"host_band_gap_eV": 1.86, "stable_charges": [0, -1], "transition_levels": [{"charges": "0/-1", "above_valence_band_eV": 0.03, "below_conduction_band_eV": 1.83, "kind": "shallow acceptor"}], "formation_energy_with_fermi_level_at_valence_band_top_eV": {"+1": 1.83, "0": 1.25, "-1": 1.28}, "formation_energy_with_fermi_level_in_mid_gap_eV": 0.35, "growth_for_these_energies": {"favours_the_defect": "most", "chemical_potentials_from_elements_at_0_K_eV": {"Sc": -5.3, "Hf": -5.11}, "in_equilibrium_with": ["solid HfS₃ from the Materials Project", "solid Sc₂S₃ from the Materials Project"]}}, "structure": {"cell": {"a": 3.63, "c": 5.88}, "sites": [["Hf", "1a", 0, 0, 0], ["S", "2d", "1/3", "2/3", 0.2446]], "relaxed_in": "r²SCAN+rVV10", "starting_structure": "a guess, made by putting other elements into another crystal's structure, and relaxing or resizing it with learned potentials"}, "ground_state": {"method": "r²SCAN+rVV10", "program": "our DFT code", "energy_above_hull_meV_per_atom": 0, "magnetic_order": "none"}, "notes_on_the_results": {"notes": ["Aligned by the mean electrostatic potential, HSE06's valence-band top lies 0.30 eV below r²SCAN+rVV10's, and its conduction-band bottom 0.20 eV above r²SCAN+rVV10's, whose gap is 1.35 eV with the supercell's settings. These values leave out spin–orbit coupling, which hardly changes the ground state's gap. Unless it is said below, a deep level stays put while those edges move, so its depth changes by that edge's shift.", "The level (0/−1) is shallow: no deeper state of its hole was found by a search that began in PBEsol, and a hydrogen-like model with a calculated band mass of 0.79 free-electron masses binds it by roughly 0.03 eV. No positive state was found to be stable in the gap (though the crossing (+1/−1) lies only 0.28 eV inside the valence band).", "At a charge of −1, it has 6 S at 2.57 Å, where Hf had 6 S at 2.54 Å.", "At a charge of +1 it or the atoms near it can rearrange, but the best such structure that was found misses being stable by 0.59 eV where it comes nearest: it has 6 S at 2.43 to 2.62 Å, where Hf had 6 S at 2.54 Å, and lies 0.4 Å off the site.", "With the Fermi level less than 0.58 eV below the conduction-band bottom its energy is below zero, so it would form until it had pushed the Fermi level back.", "The remaining notes are on the crystal's structure and ground state.", "The crystal's relaxation began in space group P-3m1 with 9 atoms in the primitive cell, and ended within 0.03 Å of a smaller cell in that group.", "Only estimates put some other structures of this formula higher, so one may still be lower. They rest on stored DFT results in our DFT code's r²SCAN, shifted by a fit to the scale of our DFT code's r²SCAN+rVV10. Only the shift depends on structures that a learned potential relaxed."]}, "run_times": {"this_property": ["Our DFT code, r²SCAN single point, 2 runs (3 atoms): 4 s (196 k-points) and 5 s (700 k-points) on 4 vCPUs (AMD EPYC).", "Our DFT code, r²SCAN single point with band energies, 3 runs (3 atoms): from 6 s (196 k-points, bands at 119 k-points) to 6 s (320 k-points, bands at 4 k-points) on 4 vCPUs (AMD EPYC), summing to 18 s.", "Our DFT code, HSE06 single point with band energies (3 atoms, 288 k-points, bands at 4 k-points): 49 s on 16 vCPUs (Intel Xeon).", "Our DFT code, r²SCAN DFPT Γ-point phonons, permittivity and Born charges with their ground state (3 atoms, 288 k-points, further k-points of its own for the field's response): 27 s on 4 vCPUs (AMD EPYC).", "pydefect, finite-size charge corrections, 10 runs: 2 to 4 s each on 4 vCPUs, summing to 29 s.", "Its runs, timed or not, include those on the perfect crystal, and any on an element, but not those behind its hull of competing phases."]}}